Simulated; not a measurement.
{"formula": "La2Y3N4", "space_group": "C2/m", "property": "a calculation that gave no result", "of": {"calculation": "magnetocrystalline anisotropy", "settings": {"functional": "r2SCAN", "self-consistent": false}}, "method": {"name": "magnetocrystalline anisotropy, for the crystal as relaxed in r²SCAN", "program": "dft"}, "notes": ["The remaining notes are on the crystal's structure and ground state.", "r²SCAN can give a metal moments that are too large, or that the real one lacks, and can choose the wrong order."], "caution": "The crystal's structure or ground state is in some doubt; see the notes after the results.", "structure": {"cell": {"a": 11.666, "b": 3.496, "c": 8.846, "beta": 116.46}, "sites": [["La", "4i", 0.4004, 0, 0.6104], ["Y", "2a", 0, 0, 0], ["Y", "4i", 0.2159, 0, 0.825], ["N", "4i", 0.1897, 0, 0.2809], ["N", "4i", 0.3923, 0, 0.0898]], "relaxed_in": "r²SCAN", "starting_structure": "a calculated one from the Alexandria database"}, "ground_state": {"method": "r²SCAN", "program": "dft", "energy_above_hull_meV_per_atom": 95, "magnetic_order": "ferromagnetic", "kind_of_order_is_decided_in_this_method": false}, "notes_on_the_results": {"notes": ["The anisotropy is not settled, since the spins' response to spin–orbit coupling could not be solved.", "The remaining notes are on the crystal's structure and ground state.", "The magnetic order is undecided, since a rougher run with opposed spins, which are slight within the atomic spheres, ended near or below parallel spins and wasn't followed up."]}, "run_times": {"this_calculation": ["r²SCAN single point with force-theorem magnetic anisotropy, stopped by an error (9 atoms, 288 k-points, spin-polarised): 38 s on 16 vCPUs (Intel Xeon)."]}}